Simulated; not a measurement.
{"formula": "Cs4Au6S5", "space_group": "P31m", "property": "effective masses", "method": {"name": "r²SCAN+rVV10 without spin–orbit coupling or phonons, as the bare bands' conductivity masses, averaged over each edge's carriers at 300 K", "program": "The DFT code and BoltzTraP2 26.3.1", "known_error": "We have no test on bands as narrow as its holes', whose masses depend strongly on the functional, and whose real carriers often hop as small polarons, while in our tests the electrons' masses of 12 semiconductors were 8% off HSE06's."}, "notes": ["A carrier's mass is the harmonic mean over directions.", "The distance to the next band is the least at one k-point, among the states within 0.1 eV of the edge.", "Spin–orbit coupling on its heavy atoms can change the masses markedly.", "Coordinates of k are in the reciprocal axes of the conventional cell.", "The remaining notes are on the crystal's structure and ground state.", "The gap in r²SCAN+rVV10 is typically 20 to 30% too narrow, by our tests.", "With spin–orbit coupling a gap in r²SCAN+rVV10 is usually too narrow, so it needn't be nearer the real one than the gap without."], "structure": {"cell": {"a": 10.245, "c": 5.195}, "sites": [["Cs", "1a", 0, 0, 0], ["Cs", "3c", 0.3987, 0, 0.2852], ["Au", "6d", 0.1703, 0.7166, 0.7622], ["S", "2b", "1/3", "2/3", 0.9953], ["S", "3c", 0.7509, 0, 0.5215]], "relaxed_in": "r²SCAN+rVV10", "starting_structure": "a measured one from the Crystallography Open Database"}, "values": {"electron_mass_mₑ": 0.72, "electron_masses_by_direction_mₑ": {"in the ab plane": 0.71, "along c": 0.74}, "electron_density_of_states_mass_mₑ": 1.1, "effective_density_of_conduction_states_at_300_K_per_cm3": 2.9e+19, "conduction_bottom_at": "near k = (0.32, 0.32, 0.07)", "distance_to_the_next_conduction_band_eV": 0.39, "hole_mass_mₑ": 5.8, "hole_masses_by_direction_mₑ": {"in the ab plane": 5.9, "along c": 5.5}, "hole_density_of_states_mass_mₑ": 7.6, "effective_density_of_valence_states_at_300_K_per_cm3": 5.3e+20, "valence_top_at": "M", "distance_to_the_next_valence_band_eV": 0.0}, "ground_state": {"method": "r²SCAN+rVV10", "program": "dft", "energy_above_hull_meV_per_atom": 0, "magnetic_order": "none"}, "run_times": {"this_property": ["r²SCAN+rVV10 single point with band energies, 5 runs (15 atoms, 24 k-points): from 12 s (bands at 23 k-points) to 58 s (bands at 320 k-points) on 16 vCPUs (AMD EPYC), summing to 3.3 min.", "r²SCAN+rVV10 single point with band energies (15 atoms, 24 k-points, bands at 1 k-point): 17 s on 4 vCPUs (AMD EPYC).", "BoltzTraP2, band interpolation and Boltzmann transport (15 atoms, 5 bands, 215 irreducible k-points): 4 s on 4 vCPUs (AMD EPYC).", "Together these used 54 vCPU-minutes."]}}